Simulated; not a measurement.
{"formula": "NaZnP", "space_group": "P4/nmm", "property": "point defect", "of": {"defect": "Zn on Na's site"}, "method": {"name": "r²SCAN supercell at one k-point, searched from several starting structures in PBEsol, corrected for its size, and set against HSE06's band edges", "program": "VASP 6.6.1, with our DFT code for the band edges and the permittivity, and pydefect 0.10.1 for the correction"}, "notes": ["Charges from +1 to −1 were calculated, in a supercell of 48 atoms whose images lie 10.6 Å apart. There, at one mean-value k-point, away from Γ, VASP relaxed 13 defect structures with PBEsol, and then, with r²SCAN, the best at each charge that the defect held. A relaxation stops, often at its first step in the second functional, once it is predicted to gain under 4 meV more in the first or 8 meV in the second, and that gain is counted. One that runs out of steps may have up to 50 meV left. The size correction (after Kumagai and Oba) uses a static permittivity of 10.8 to 18.2 by axis.", "Only the nearest neighbours are listed, so longer bonds may be left out.", "The remaining notes are on the crystal's structure and ground state.", "A real form can lie above another if it is made at high pressure or temperature. DFT can also misrank two forms, as r²SCAN puts rutile above anatase, and hcp Co above bcc.", "The gap in r²SCAN is typically 20 to 30% too narrow, by our tests."], "caution": "The crystal's structure or ground state is in some doubt; see the notes after the results.", "values": {"host_band_gap_eV": 1.77, "stable_charges": [1, -1], "further_charges_may_be_stable": true, "transition_levels": [{"charges": "+1/-1", "above_valence_band_eV": 0.99, "below_conduction_band_eV": 0.78}], "formation_energy_with_fermi_level_at_valence_band_top_eV": {"+1": 0.68, "0": 1.67, "-1": 2.65}, "formation_energy_with_fermi_level_in_mid_gap_eV": 1.56, "growth_for_these_energies": {"favours_the_defect": "most", "chemical_potentials_from_elements_at_0_K_eV": {"Zn": -0.03, "Na": -0.84}, "in_equilibrium_with": ["solid NaZn₄P₃ (structure by analogy)", "solid NaZn₁₃ from the Materials Project"]}, "opposite_growth": {"chemical_potentials_from_elements_at_0_K_eV": {"Zn": -0.56, "Na": -0.5}, "in_equilibrium_with": ["solid Na₅P₄ (structure by analogy)", "solid Na₁₁Zn₂P₅ (structure by analogy)"], "adds_to_formation_energy_eV": 0.88}, "capture_of_a_carrier": {"charge_before": -1, "captures": "hole", "zero_phonon_line_eV": 0.98, "relaxation_energy_eV": 0.29, "mean_phonon_energy_meV": 24, "huang_rhys_factor": 12.0, "classical_barrier_to_nonradiative_capture_eV": 0.42, "emission_peak_if_radiative_eV": 0.69, "emission_width_at_300_K_eV": 0.3}}, "structure": {"origin_choice": 2, "cell": {"a": 4.03, "c": 6.864}, "sites": [["Na", "2c", 0.25, 0.25, 0.3552], ["Zn", "2a", 0.75, 0.25, 0], ["P", "2c", 0.25, 0.25, 0.7886]], "relaxed_in": "r²SCAN", "starting_structure": "a calculated one from the Materials Project"}, "ground_state": {"method": "r²SCAN", "program": "our DFT code", "energy_above_hull_meV_per_atom": 21, "magnetic_order": "none"}, "notes_on_the_results": {"notes": ["Aligned by the mean electrostatic potential, HSE06's valence-band top lies 0.28 eV below r²SCAN's, and its conduction-band bottom 0.27 eV above r²SCAN's, whose gap is 1.21 eV with the supercell's settings. Unless it is said below, a deep level stays put while those edges move, so its depth changes by that edge's shift.", "The level (+1/−1) takes more than one electron at once, but there the charge 0 lies 0.01 eV higher, so near that a negative U isn't shown.", "At a charge of +1, it has 3 P at 2.50 to 2.56 Å, 2 Na at 3.01 Å and 1 Zn at 3.04 Å, where Na had 5 P at 2.97 to 3.02 Å, 4 Zn at 3.16 Å and 4 Na at 3.47 Å (of which 2 Na are now 3.81 Å away, 3 Zn are now 3.46 to 3.90 Å away and 2 P are now 3.76 Å away), and lies 0.9 Å off the site. At a charge of −1, it has 5 P at 3.07 to 3.12 Å, 4 Zn at 3.19 Å and 4 Na at 3.25 to 3.28 Å, where Na had 5 P at 2.97 to 3.02 Å, 4 Zn at 3.16 Å and 4 Na at 3.47 Å.", "At a charge of −1 the defect can capture a hole from the valence-band top, which frees 0.98 eV. The atoms then move, by 3.1 amu^½ Å in mass-weighted distance, and give 0.29 eV to phonons, so the emission peaks at 0.69 eV. Of that relaxation, 0.11 eV is the correction for the cell's size, mostly for the ions' polarisation beyond it. The motion and its forces are only those within the cell. By the forces that set off that motion, the phonons' mean energy is 24 meV, and so the Huang–Rhys factor is 12. That makes the band 0.20 eV wide at half its height in the cold, and 0.30 eV at 300 K. The two states' parabolas cross 0.42 eV up, which is the classical barrier to capture without light. Any error in HSE06's gap passes into these energies. This capture is at the level (0/−1), 0.98 eV above the valence-band top and 0.78 eV below the conduction-band bottom. That isn't among the levels above, since the state at a charge of 0 misses being stable by 0.01 eV where it comes nearest. In that state, with one unpaired electron and 42% of the atoms' spin on one Zn, it has 5 P at 2.86 to 3.06 Å, 4 Zn at 3.18 to 3.24 Å and 4 Na at 3.35 to 3.41 Å, where Na had 5 P at 2.97 to 3.02 Å, 4 Zn at 3.16 Å and 4 Na at 3.47 Å. Stiff modes rule the phonons' mean energy, so the Huang–Rhys factor is a lower bound. In our tests in GaN, this method's emission peaks were 0.15 to 0.9 eV too low.", "The remaining notes are on the crystal's structure and ground state.", "The crystal lies 21 meV per atom above another structure of this formula, one built by analogy with a form of KZnP, in space group P6_3/mmc."], "on_the_method": {"known_error": "This sort of defect wasn't checked systematically, but donors' levels deeper than 0.1 eV were 0.4 eV from measured ones on average, and anion vacancies' 0.6 eV; formation energies were 0.5 eV off for Schottky and Frenkel pairs, nearly all in halides, and a like calculation of neutral oxygen vacancies was 0.8 eV off."}}, "run_times": {"this_property": ["Our DFT code, r²SCAN single point (6 atoms, 96 k-points): 4 s on 4 vCPUs (AMD EPYC).", "Our DFT code, HSE06 single point with band energies (6 atoms, 128 k-points, bands at 3 k-points): 28 s on 16 vCPUs (AMD EPYC).", "Our DFT code, r²SCAN single point with band energies (6 atoms, 245 k-points, bands at 4 k-points): 4 s on 4 vCPUs (AMD EPYC).", "Our DFT code, r²SCAN DFPT Γ-point phonons, permittivity and Born charges with their ground state (6 atoms, 192 k-points, 1,352-point k-mesh for the density and further k-points of its own for the field's response): 36 s on 16 vCPUs (Intel Xeon).", "pydefect, finite-size charge corrections, 12 runs: 2 to 3 s each on 4 vCPUs (AMD EPYC), summing to 29 s.", "Its runs, timed or not, include those on the perfect crystal, and any on an element, but not those behind its hull of competing phases."]}}